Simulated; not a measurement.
{"formula": "ScMgZr2", "space_group": "Pmm2", "property": "orbital make-up of the electronic states", "method": {"name": "r²SCAN, with Löwdin's projections of the states", "program": "our DFT code", "known_error": "In our tests on 61 crystals, our DFT code and VASP agreed within 0.05 eV on a centre and 1 point on a share nine times in ten, but another choice of orbitals often changes a share by 10 to 60% of itself, and typically moves a centre by 0.1 eV, or by 0.3 for an early metal's d and 0.7 for a metal's p."}, "notes": ["Our DFT code projects the states on free atoms' orbitals, made orthogonal by Löwdin's method, and our own script averages over energy, so counts and shares are approximate.", "A shell's centre is the mean energy of the middle 80% of its filled states, over all its element's atoms, and its marks are the means around their 10% and 90% points. Its count includes its share of the bonds, so a formally empty shell has one too.", "Energies are from the Fermi level, and states are counted down to −17 eV. A shell may have gaps between its marks, so its centre is a mean and needn't be a level. Weight in a distant band can pull a mark far out, and the centre too.", "Densities of states are of both spins, and are converged to about 5%, except beside narrow peaks and in dips. Those at the Fermi level are averaged over about 0.1 eV, so beside a steep edge they take in its tail.", "The rest of the states lies in shells that aren't named, such as most elements' outer s, or in no orbital, as between the atoms. Most metals' empty p shells aren't projected on, so their neighbours' counts and shares take in part of that weight.", "The d shell of Sc is wide enough to take in part of the neighbours' states, so its weight in the filled states and at the Fermi level can be too high."], "values": {"filled_shells": {"Sc 3d": {"electrons_per_atom": 1.9, "centre_eV": -0.97, "lower_mark_eV": -2.4, "upper_mark_eV": -0.2}, "Zr 4d": {"electrons_per_atom": 3.3, "centre_eV": -1.17, "lower_mark_eV": -2.4, "upper_mark_eV": -0.3}}, "states_at_the_fermi_level_per_eV_per_atom": 0.79, "mean_states_per_eV_per_atom_in_ranges_from_the_fermi_level": {"−1.5 to 0 eV": 1.12, "−0.3 to 0 eV": 1.16, "0 to 0.3 eV": 0.81, "0 to 1.5 eV": 1.11}, "shares_at_the_fermi_level_percent": {"Zr 4d": 55, "Sc 3d": 26, "the rest": 19}, "states_at_the_fermi_level_per_eV_per_atom_of_its_element": {"Sc 3d": 0.81, "Zr 4d": 0.87}}, "structure": {"cell": {"a": 3.24, "b": 4.419, "c": 6.537}, "sites": [["Sc", "1a", 0, 0, 0], ["Mg", "1d", 0.5, 0.5, 0.2582], ["Zr", "1a", 0, 0, 0.5236], ["Zr", "1d", 0.5, 0.5, 0.7448]], "relaxed_in": "r²SCAN", "starting_structure": "a calculated one from the Alexandria database"}, "ground_state": {"method": "r²SCAN", "program": "our DFT code", "energy_above_hull_meV_per_atom": 78, "magnetic_order": "none"}, "notes_on_the_results": {"notes": ["Within 1.5 eV of the Fermi level the density of states, per eV and atom and averaged over about 0.1 eV, is highest (1.79) at +1.05 eV. It stays above half of that from +0.23 to +1.38 eV. Within 1.5 eV of the Fermi level it is lowest (0.74) at +0.05 eV."]}, "run_times": {"this_property": ["Our DFT code, r²SCAN single point with density of states (4 atoms, 528 k-points, 3,000-point k-mesh for the density of states): 77 s on 4 vCPUs (Intel Xeon)."]}}